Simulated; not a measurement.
{"formula": "KInSnCl4", "space_group": "I4mm", "property": "refractive index and optical absorption", "method": {"name": "r²SCAN+rVV10 by independent particles, moved to HSE06's gap, without excitons, local fields, phonons or spin–orbit coupling", "program": "dft", "known_error": "In our tests on 54 crystals with direct gaps over 1.2 eV, it missed the refractive index measured below the gap by 3% on average, while Abbe numbers were about a quarter too high, and absorption near the edge was often only half the measured."}, "notes": ["The onsets share the error of HSE06's gap. In our tests on 31 oxides and halides of Zn, Cd, Ga, In, Ge, Sn or Sb, HSE06's gap was nearly always narrower than the measured one, by 0.55 eV on average.", "If this is a halide perovskite, its gap with the coupling is far too narrow: in our tests by 0.5 eV with germanium, and in static cubic cells by 1.1 to 2.1 with tin and 1.5 with lead.", "Coordinates of k are in the reciprocal axes of the conventional cell.", "The remaining notes are on the crystal's structure and ground state.", "The gap of a halide in r²SCAN+rVV10 is typically 25 to 35% too narrow, by our tests.", "With spin–orbit coupling a gap in r²SCAN+rVV10 is usually too narrow, so it needn't be nearer the real one than the gap without."], "caution": "Some of these results are doubtful; see the notes after them.", "values": {"refractive_index_at_long_wavelengths": 2.06, "electronic_permittivity": 4.26, "refractive_index_at_589_nm": 2.5, "refractive_index_at_589_nm_by_polarisation": {"across c": 2.68, "along c": 2.12}, "birefringence_at_long_wavelengths": 0.084, "birefringence_at_589_nm": 0.562, "abbe_number": null, "onset_of_direct_absorption_at_1_per_μm_eV": 2.14, "onset_above_band_gap_eV": 0.0, "onset_of_direct_absorption_at_10_per_μm_eV": 2.8, "direct_absorption_at_589_nm_per_μm": 0, "efficiency_of_an_ideal_solar_cell_0.5_μm_thick_by_direct_absorption_percent": 19.7}, "structure": {"cell": {"a": 5.457, "c": 15.721}, "sites": [["K", "2a", 0, 0, 0], ["In", "2a", 0, 0, 0.2784], ["Sn", "2a", 0, 0, 0.6346], ["Cl", "2a", 0, 0, 0.4463], ["Cl", "2a", 0, 0, 0.8055], ["Cl", "4b", 0, 0.5, 0.1163]], "relaxed_in": "r²SCAN+rVV10", "starting_structure": "a calculated one from the Alexandria database"}, "ground_state": {"method": "r²SCAN+rVV10", "program": "dft", "energy_above_hull_meV_per_atom": 145, "magnetic_order": "none"}, "notes_on_the_results": {"notes": ["Every transition is moved up by 0.39 eV, which makes the least direct gap 2.14 eV, as in HSE06. That is also its band gap.", "The transition across r²SCAN+rVV10's least direct gap, at the zone-boundary point k = (0.5, 0.5, 0), is allowed: its Kane energy 2|p|²/m is 3.19 eV, as a mean over polarisations (4.8 across c and 0.00 along c). Another strong transition lies only 0.06 eV higher, and isn't counted.", "Some polarisation reaches 1 per μm at 2.14 eV, and at 3.03 eV all of them do, a spread of 0.89 eV. By axis, it is first reached at 2.14 eV across c and 3.03 eV along c.", "Up to 9 eV, the mean ε₂, smoothed by 0.1 eV, has 7 peaks, of which the lowest in energy and the most prominent are 1.9 at 2.4 eV, 2.9 at 3.9 eV, 5.3 at 5.5 eV and 3.6 at 7.2 eV.", "The mean index doesn't rise from 656 nm to 486, where it is 2.28 and 2.24, so it has no Abbe number.", "The mean indices, the absorption, its onsets and the efficiency are from n and k averaged over the three principal polarisations, whose permittivities are the eigenvalues of the complex tensor. The electronic permittivity is the mean of those eigenvalues in the static limit, and so needn't be the mean index squared.", "Sunlight (AM1.5G) offers 11.7 mA/cm² above the band gap of 2.14 eV, of which a film 500 nm thick on a mirror, with no reflection at its front, absorbs 11.6. With only the radiative loss of a perfect absorber with that gap, a film's efficiency would be 19.7%.", "Spin–orbit coupling, which is left out, narrows the least direct gap by 0.19 eV, and may move the onsets by as much. The absorption at 589 nm could then be much stronger."]}, "run_times": {"this_property": ["HSE06 single point with band energies (7 atoms, 75 k-points, bands at 4 k-points): 22 s on 16 vCPUs (Intel Xeon).", "r²SCAN+rVV10 single point with independent-particle optics (7 atoms, 75 k-points, 73 bands, k·p interpolation between the k-points): 32 s on 4 vCPUs (Intel Xeon).", "r²SCAN+rVV10 single point with independent-particle optics (7 atoms, 75 k-points, 1 k-point for the optics, 15 empty bands): 25 s on 4 vCPUs (Intel Xeon).", "Together these used 9.7 vCPU-minutes."]}}